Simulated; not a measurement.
{"material": "β-Al₀.₂₅Ga₁.₇₅O₃/β-Ga₂O₃ on β-Al₀.₅Ga₁.₅O₃(001)", "family": "junctions of β-Ga₂O₃'s alloys", "design": {"substrate": "beta-Al0.5Ga1.5O3", "face": "001", "first": "beta-Al0.25Ga1.75O3", "second": "beta-Ga2O3"}, "junction": "β-Al₀.₂₅Ga₁.₇₅O₃/β-Ga₂O₃ on β-Al₀.₅Ga₁.₅O₃(001)", "structure": "β-gallia", "substrate": "β-Al₀.₅Ga₁.₅O₃", "face": "(001)", "method": {"program": "dft", "version": "0.2.0 for most permittivities and relaxations of superlattices", "settings": "PAW at 520 eV. Each layer is relaxed in r²SCAN as a strained bulk crystal. Its band edges are those of a dielectric-dependent hybrid, which is PBE0 with its share of exact exchange set once to the inverse of the layer's electronic permittivity in r²SCAN. r²SCAN adds the shifts from a finer k-mesh and from spin–orbit coupling. The potentials at the atoms of an r²SCAN superlattice line up the two layers, whose middles are held while the interfaces relax, and the barriers are the mean of its two interfaces'."}, "check_against_measurements": {"summary": "The barrier for electrons was compared with 10 measured junctions of β-(Al,Ga)₂O₃ on β-Ga₂O₃ (Bhuiyan et al., 2020, 2021 and 2023; Wakabayashi et al., 2018), each a valence offset from photoemission plus measured gaps, with up to 52% Al, which was rounded to eighths. Its mean error was 0.07 eV in a value and 0.12 eV in a change between two junctions, but nine of the ten come from one laboratory and are uncertain by 0.15 to 0.2 eV, and four are on (100), which isn't offered here since its calculated value depends by up to 0.2 eV on where the alloy's cell is cut. The barrier for holes, on which the type of alignment rests, failed its check, and the face's effect, alloys with In or more Al, other substrates and the gaps are unchecked.", "properties": {"barrier for electrons": {"bar": "met", "least_change_taken_as_resolved": "0.2 eV"}}, "failed": {"barrier for holes": "an error in a change of 0.133 eV, against a bar of 0.06 and 0.125 for predicting no change"}}, "warnings": "An alloy is one small ordered cell, the interfaces are undoped, and the atoms don't vibrate. Whether a layer could be grown, or would relax its strain, separate or take another structure, is untested.", "definitions": "The barrier for electrons is the second layer's conduction edge less the first's, and that for holes is the first's valence edge less the second's. Of the four methods, the last is the result, and the only one that the check against measurements speaks of. The substrate only sets the lattice in the plane. Strain is positive under tension, against a lattice that in an alloy is interpolated linearly between calculated ones.", "barriers_from_the_first_layer_into_the_second_eV": {"r²SCAN": {"electrons": -0.168, "holes": 0.04}, "HSE06": {"electrons": -0.157, "holes": 0.036}, "dielectric-dependent hybrid": {"electrons": -0.185, "holes": -0.012}, "that hybrid with spin–orbit coupling": {"electrons": -0.185, "holes": -0.013}}, "calculated_alignment": "between straddling and staggered, as one barrier is under 0.1 eV", "layers": [{"material": "β-Al₀.₂₅Ga₁.₇₅O₃", "is_an_ordered_model_of_an_alloy": true, "strains_along_the_cell_vectors_in_the_plane_percent": [-0.46, -0.53], "principal_strains_in_the_plane_percent": [-0.53, -0.46], "strain_along_the_growth_percent": 0.29, "mean_bonds_A": {"Al–O": 1.939, "Ga–O": 1.99, "Ga–O in tetrahedra": 1.841}, "electronic_permittivity_r2scan": 3.66, "share_of_exact_exchange": 0.273, "orbitals_of_the_edges_r2scan": {"valence": {"O 2p": 0.985, "Ga 4p": 0.005, "Ga 3d": 0.007}, "conduction": {"O 2s": 0.315, "O 2p": 0.026, "Al 3s": 0.039, "Ga 4s": 0.605, "Ga 4p": 0.014}}, "gap_eV": {"r²SCAN": 3.248, "HSE06": 4.388, "dielectric-dependent hybrid": 5.348, "that hybrid with spin–orbit coupling": 5.348}, "structure_before_relaxing_A": {"symbols": ["O", "O", "O", "O", "O", "O", "O", "O", "O", "O", "O", "O", "Al", "Ga", "Ga", "Ga", "Ga", "Ga", "Ga", "Ga"], "cell": [[12.142, 0.0, 0.0], [0.0, 3.007, 0.0], [-1.387957, 0.0, 5.633769]], "positions": [[1.850755, 0.0, 0.619715], [7.921755, 1.5035, 0.619715], [5.665727, 0.0, 1.447879], [11.736727, 1.5035, 1.447879], [9.434897, 0.0, 2.461957], [3.363897, 1.5035, 2.461957], [1.319146, 0.0, 3.171812], [7.390146, 1.5035, 3.171812], [5.088316, 0.0, 4.18589], [-0.982684, 1.5035, 4.18589], [8.903288, 0.0, 5.014054], [2.832288, 1.5035, 5.014054], [7.577901, 0.0, 1.769003], [1.506901, 1.5035, 1.769003], [3.176141, 0.0, 3.864765], [9.247141, 1.5035, 3.864765], [10.764689, 0.0, 1.154923], [4.693689, 1.5035, 1.154923], [-0.010646, 0.0, 4.478846], [6.060354, 1.5035, 4.478846]]}, "structure_after_relaxing_A": {"symbols": ["O", "O", "O", "O", "O", "O", "O", "O", "O", "O", "O", "O", "Al", "Ga", "Ga", "Ga", "Ga", "Ga", "Ga", "Ga"], "cell": [[12.142, 0.0, 0.0], [0.0, 3.007, 0.0], [-1.389609, 0.0, 5.633066]], "positions": [[1.850468, 0.0, 0.609795], [7.8929, 1.5035, 0.672498], [5.734308, 0.0, 1.456899], [11.725418, 1.5035, 1.431491], [9.377347, 0.0, 2.426821], [3.383186, 1.5035, 2.464568], [1.324409, 0.0, 3.170387], [7.374218, 1.5035, 3.127803], [5.108573, -0.0, 4.207486], [-1.008812, 1.5035, 4.176736], [8.854899, -0.0, 4.999444], [2.842406, 1.5035, 5.035366], [7.559316, -0.0, 1.782311], [1.494751, 1.5035, 1.771925], [3.214199, 0.0, 3.870978], [9.238847, 1.5035, 3.833593], [10.72154, -0.0, 1.136349], [4.725484, 1.5035, 1.168857], [-0.001879, 0.0, 4.474702], [6.112327, 1.5035, 4.51265]]}}, {"material": "β-Ga₂O₃", "is_an_ordered_model_of_an_alloy": false, "strains_along_the_cell_vectors_in_the_plane_percent": [-0.91, -1.05], "principal_strains_in_the_plane_percent": [-1.05, -0.91], "strain_along_the_growth_percent": 0.63, "mean_bonds_A": {"Ga–O": 1.989, "Ga–O in tetrahedra": 1.839}, "electronic_permittivity_r2scan": 3.76, "share_of_exact_exchange": 0.266, "orbitals_of_the_edges_r2scan": {"valence": {"O 2p": 0.986, "Ga 3d": 0.007}, "conduction": {"O 2s": 0.321, "O 2p": 0.009, "Ga 4s": 0.654, "Ga 4p": 0.015}}, "gap_eV": {"r²SCAN": 3.12, "HSE06": 4.268, "dielectric-dependent hybrid": 5.15, "that hybrid with spin–orbit coupling": 5.15}, "structure_before_relaxing_A": {"symbols": ["O", "O", "O", "O", "O", "O", "O", "O", "O", "O", "O", "O", "Ga", "Ga", "Ga", "Ga", "Ga", "Ga", "Ga", "Ga"], "cell": [[12.142, 0.0, 0.0], [0.0, 3.007, 0.0], [-1.394873, 0.0, 5.67463]], "positions": [[1.849994, 0.0, 0.624209], [7.920994, 1.5035, 0.624209], [5.66395, 0.0, 1.45838], [11.73495, 1.5035, 1.45838], [9.431875, 0.0, 2.479813], [3.360875, 1.5035, 2.479813], [1.315253, 0.0, 3.194816], [7.386253, 1.5035, 3.194816], [5.083177, 0.0, 4.21625], [-0.987823, 1.5035, 4.21625], [8.897133, 0.0, 5.05042], [2.826133, 1.5035, 5.05042], [7.57573, 0.0, 1.781834], [1.50473, 1.5035, 1.781834], [3.171397, 0.0, 3.892796], [9.242397, 1.5035, 3.892796], [10.763271, 0.0, 1.163299], [4.692271, 1.5035, 1.163299], [-0.016144, 0.0, 4.51133], [6.054856, 1.5035, 4.51133]]}, "structure_after_relaxing_A": {"symbols": ["O", "O", "O", "O", "O", "O", "O", "O", "O", "O", "O", "O", "Ga", "Ga", "Ga", "Ga", "Ga", "Ga", "Ga", "Ga"], "cell": [[12.142, 0.0, 0.0], [0.0, 3.007, 0.0], [-1.383203, 0.0, 5.676808]], "positions": [[1.869191, 0.0, 0.626473], [7.940191, 1.5035, 0.626473], [5.665795, -0.0, 1.442296], [11.736795, 1.5035, 1.442296], [9.440105, 0.0, 2.485892], [3.369105, 1.5035, 2.485892], [1.318692, -0.0, 3.190916], [7.389692, 1.5035, 3.190916], [5.093002, 0.0, 4.234512], [-0.977998, 1.5035, 4.234512], [8.889607, -0.0, 5.050335], [2.818607, 1.5035, 5.050335], [7.559335, -0.0, 1.791732], [1.488335, 1.5035, 1.791732], [3.199462, -0.0, 3.885076], [9.270462, 1.5035, 3.885076], [10.735177, -0.0, 1.147103], [4.664177, 1.5035, 1.147103], [0.023621, 0.0, 4.529705], [6.094621, 1.5035, 4.529705]]}}], "superlattice": {"thicknesses_A": {"β-Al₀.₂₅Ga₁.₇₅O₃": 14.1, "β-Ga₂O₃": 14.2}, "atoms_held": [1, 4, 7, 10, 13, 16, 19, 21, 23, 25, 26, 28, 31, 34, 37, 39, 41, 44, 46, 48, 51, 53, 54, 56, 58, 60, 63, 66, 69, 72, 75, 78, 80, 82, 85, 88, 91, 93, 95, 98], "structure_before_relaxing_A": {"symbols": ["O", "O", "O", "O", "O", "O", "O", "O", "O", "O", "O", "O", "O", "O", "O", "O", "O", "O", "O", "O", "O", "O", "O", "O", "O", "O", "O", "O", "O", "O", "Al", "Al", "Al", "Ga", "Ga", "Ga", "Ga", "Ga", "Ga", "Ga", "Ga", "Ga", "Ga", "Ga", "Ga", "Ga", "Ga", "Ga", "Ga", "Ga", "O", "O", "O", "O", "O", "O", "O", "O", "O", "O", "O", "O", "O", "O", "O", "O", "O", "O", "O", "O", "O", "O", "O", "O", "O", "O", "O", "O", "O", "O", "Ga", "Ga", "Ga", "Ga", "Ga", "Ga", "Ga", "Ga", "Ga", "Ga", "Ga", "Ga", "Ga", "Ga", "Ga", "Ga", "Ga", "Ga", "Ga", "Ga"], "cell": [[12.142, 0.0, 0.0], [0.0, 3.007, 0.0], [5.20997, 0.0, 28.274685]], "positions": [[1.850468, 0.0, 0.609795], [12.602859, 0.0, 6.242861], [11.21325, 0.0, 11.875927], [7.8929, 1.5035, 0.672498], [6.503291, 1.5035, 6.305564], [5.113682, 1.5035, 11.93863], [5.734308, 0.0, 1.456899], [4.344699, 0.0, 7.089965], [2.95509, 0.0, 12.723031], [11.725418, 1.5035, 1.431491], [10.335809, 1.5035, 7.064557], [8.9462, 1.5035, 12.697623], [9.377347, 0.0, 2.426821], [7.987738, 0.0, 8.059887], [6.598129, 0.0, 13.692953], [3.383186, 1.5035, 2.464568], [1.993577, 1.5035, 8.097634], [12.745968, 1.5035, 13.7307], [1.324409, 0.0, 3.170387], [12.0768, 0.0, 8.803453], [7.374218, 1.5035, 3.127803], [5.984609, 1.5035, 8.760869], [5.108573, 0.0, 4.207486], [3.718964, 0.0, 9.840552], [11.133188, 1.5035, 4.176736], [9.743579, 1.5035, 9.809802], [8.854899, 0.0, 4.999444], [7.46529, 0.0, 10.63251], [2.842406, 1.5035, 5.035366], [13.594797, 1.5035, 10.668432], [7.559316, 0.0, 1.782311], [6.169707, 0.0, 7.415377], [4.780098, 0.0, 13.048443], [1.494751, 1.5035, 1.771925], [12.247142, 1.5035, 7.404991], [10.857533, 1.5035, 13.038057], [3.214199, 0.0, 3.870978], [1.82459, 0.0, 9.504044], [9.238847, 1.5035, 3.833593], [7.849238, 1.5035, 9.466659], [10.72154, 0.0, 1.136349], [9.331931, 0.0, 6.769415], [7.942322, 0.0, 12.402481], [4.725484, 1.5035, 1.168857], [3.335875, 1.5035, 6.801923], [14.088266, 1.5035, 12.434989], [12.140121, 0.0, 4.474702], [10.750512, 0.0, 10.107768], [6.112327, 1.5035, 4.51265], [4.722718, 1.5035, 10.145716], [9.845567, 0.0, 17.547542], [8.462364, 0.0, 23.22435], [3.774567, 1.5035, 17.547542], [14.533364, 1.5035, 23.22435], [13.642171, 0.0, 18.363365], [12.258968, 0.0, 24.040173], [7.571171, 1.5035, 18.363365], [6.187968, 1.5035, 24.040173], [5.274481, 0.0, 19.406961], [16.033278, 0.0, 25.083769], [11.345481, 1.5035, 19.406961], [9.962278, 1.5035, 25.083769], [10.678271, 0.0, 14.435177], [9.295068, 0.0, 20.111985], [7.911865, 0.0, 25.788793], [4.607271, 1.5035, 14.435177], [15.366068, 1.5035, 20.111985], [13.982865, 1.5035, 25.788793], [14.452581, 0.0, 15.478773], [13.069378, 0.0, 21.155581], [11.686175, 0.0, 26.832389], [8.381581, 1.5035, 15.478773], [6.998378, 1.5035, 21.155581], [5.615175, 1.5035, 26.832389], [6.107186, 0.0, 16.294596], [4.723983, 0.0, 21.971404], [15.48278, 0.0, 27.648212], [12.178186, 1.5035, 16.294596], [10.794983, 1.5035, 21.971404], [9.41178, 1.5035, 27.648212], [15.535711, 0.0, 18.712801], [14.152508, 0.0, 24.389609], [9.464711, 1.5035, 18.712801], [8.081508, 1.5035, 24.389609], [12.559041, 0.0, 15.129337], [11.175838, 0.0, 20.806145], [9.792635, 0.0, 26.482953], [6.488041, 1.5035, 15.129337], [5.104838, 1.5035, 20.806145], [15.863635, 1.5035, 26.482953], [6.569553, 0.0, 18.068172], [5.18635, 0.0, 23.74498], [12.640553, 1.5035, 18.068172], [11.25735, 1.5035, 23.74498], [9.3832, 0.0, 15.773966], [7.999997, 0.0, 21.450774], [6.616794, 0.0, 27.127582], [3.3122, 1.5035, 15.773966], [14.070997, 1.5035, 21.450774], [12.687794, 1.5035, 27.127582]]}, "structure_after_relaxing_A": {"symbols": ["O", "O", "O", "O", "O", "O", "O", "O", "O", "O", "O", "O", "O", "O", "O", "O", "O", "O", "O", "O", "O", "O", "O", "O", "O", "O", "O", "O", "O", "O", "Al", "Al", "Al", "Ga", "Ga", "Ga", "Ga", "Ga", "Ga", "Ga", "Ga", "Ga", "Ga", "Ga", "Ga", "Ga", "Ga", "Ga", "Ga", "Ga", "O", "O", "O", "O", "O", "O", "O", "O", "O", "O", "O", "O", "O", "O", "O", "O", "O", "O", "O", "O", "O", "O", "O", "O", "O", "O", "O", "O", "O", "O", "Ga", "Ga", "Ga", "Ga", "Ga", "Ga", "Ga", "Ga", "Ga", "Ga", "Ga", "Ga", "Ga", "Ga", "Ga", "Ga", "Ga", "Ga", "Ga", "Ga"], "cell": [[12.142, 0.0, 0.0], [0.0, 3.007, 0.0], [5.20997, 0.0, 28.274685]], "positions": [[1.858821, 0.0, 0.610225], [12.602859, 0.0, 6.242861], [11.208567, 0.0, 11.879006], [7.883168, 1.5035, 0.669609], [6.503291, 1.5035, 6.305564], [5.116613, 1.5035, 11.94297], [5.726993, 0.0, 1.445657], [4.344699, 0.0, 7.089965], [2.958556, 0.0, 12.734478], [11.72836, 1.5035, 1.435127], [10.335809, 1.5035, 7.064557], [8.941656, 1.5035, 12.703186], [9.375185, 0.0, 2.423125], [7.987738, 0.0, 8.059887], [6.602237, 0.0, 13.707683], [3.384165, 1.5035, 2.463012], [1.993577, 1.5035, 8.097634], [12.745878, 1.5035, 13.732157], [1.325312, 0.0, 3.170951], [12.0768, 0.0, 8.803453], [7.37139, 1.5035, 3.125699], [5.984609, 1.5035, 8.760869], [5.108854, 0.0, 4.207407], [3.718964, 0.0, 9.840552], [11.132446, 1.5035, 4.177504], [9.743579, 1.5035, 9.809802], [8.854899, 0.0, 4.999444], [7.465115, 0.0, 10.635336], [2.842406, 1.5035, 5.035366], [13.598209, 1.5035, 10.67156], [7.553313, 0.0, 1.779753], [6.169707, 0.0, 7.415377], [4.788116, 0.0, 13.054799], [1.496004, 1.5035, 1.7704], [12.247142, 1.5035, 7.404991], [10.850402, 1.5035, 13.041375], [3.214876, 0.0, 3.869128], [1.82459, 0.0, 9.504044], [9.237946, 1.5035, 3.83022], [7.849238, 1.5035, 9.466659], [10.724892, 0.0, 1.13557], [9.331931, 0.0, 6.769415], [7.939014, 0.0, 12.407409], [4.717274, 1.5035, 1.156575], [3.335875, 1.5035, 6.801923], [14.090875, 1.5035, 12.43773], [12.140121, 0.0, 4.474702], [10.750155, 0.0, 10.108585], [6.112327, 1.5035, 4.51265], [4.72391, 1.5035, 10.147073], [9.838469, 0.0, 17.542833], [8.462364, 0.0, 23.22435], [3.779672, 1.5035, 17.545821], [14.533364, 1.5035, 23.22435], [13.642171, 0.0, 18.363365], [12.258881, 0.0, 24.032262], [7.571171, 1.5035, 18.363365], [6.189784, 1.5035, 24.041427], [5.274481, 0.0, 19.406961], [16.030103, 0.0, 25.079684], [11.345481, 1.5035, 19.406961], [9.964819, 1.5035, 25.085915], [10.68218, 0.0, 14.439922], [9.295068, 0.0, 20.111985], [7.917959, 0.0, 25.792934], [4.602789, 1.5035, 14.403737], [15.366068, 1.5035, 20.111985], [13.978271, 1.5035, 25.792079], [14.460047, 0.0, 15.487751], [13.069378, 0.0, 21.155581], [11.700179, 0.0, 26.829463], [8.368939, 1.5035, 15.466646], [6.998378, 1.5035, 21.155581], [5.605684, 1.5035, 26.8232], [6.100567, 0.0, 16.290448], [4.723983, 0.0, 21.971404], [15.467058, 0.0, 27.640289], [12.180817, 1.5035, 16.296078], [10.794983, 1.5035, 21.971404], [9.437741, 1.5035, 27.661263], [15.535711, 0.0, 18.712801], [14.146918, 0.0, 24.391746], [9.464711, 1.5035, 18.712801], [8.086238, 1.5035, 24.392655], [12.567466, 0.0, 15.134939], [11.175838, 0.0, 20.806145], [9.805047, 0.0, 26.492123], [6.47085, 1.5035, 15.122583], [5.104838, 1.5035, 20.806145], [15.856393, 1.5035, 26.474883], [6.568009, 0.0, 18.066885], [5.18635, 0.0, 23.74498], [12.642393, 1.5035, 18.069708], [11.25735, 1.5035, 23.74498], [9.374934, 0.0, 15.770006], [7.999997, 0.0, 21.450774], [6.608374, 0.0, 27.114285], [3.327057, 1.5035, 15.767446], [14.070997, 1.5035, 21.450774], [12.696529, 1.5035, 27.154267]]}}, "run_times": ["r²SCAN relaxation of a strained layer in the DFT code, 2 runs (20 atoms): 13 to 52 s each on 16 vCPUs (AMD EPYC, Intel Xeon).", "r²SCAN bands and permittivity of a strained layer in the DFT code, 2 runs (20 atoms): 75 to 159 s each on 16 vCPUs (AMD EPYC, Intel Xeon).", "r²SCAN, HSE06, dielectric-dependent hybrid and spin–orbit levels of a strained layer in the DFT code, 2 runs (20 atoms): 143 to 167 s each on 16 vCPUs (AMD EPYC, Intel Xeon).", "r²SCAN relaxation of the superlattice (100 atoms): 333 s on 16 vCPUs (Intel Xeon)."]}